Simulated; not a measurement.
{"material": "amorphous Si₇₇B₁₈H₅ at 2.435 g/cm³", "nominal_atomic_percent": {"B": 18.0, "H": 5.0, "Si": 77.0}, "how_its_cells_were_made": "Learned potentials (NEPs) cooled 6 melts of about 104 atoms (starting temperature 2300 to 2600 K) at 5 to 22 K/ps, at the stated density. Of several coolings of each, the amorphous one of lowest energy was annealed by the learned potential PET-MAD. The amorphous ones were 6 from NEP89. VASP, in r²SCAN+rVV10 without spin, then relaxed each glass's atoms at 0 K. Springs hindered gas molecules from forming while it was hot. The density is an input. So fast a quench leaves far more dangling bonds than a real film has, and the composition may really crystallise or unmix.", "cell": "Number 4 of 6. One cell's values scatter about the glass's.", "atoms_in_the_cell": {"B": 19, "H": 5, "Si": 80}, "structure": {"method": "A learned potential's quench, last relaxed in r²SCAN+rVV10 by our DFT code.", "cubic_cell_side_angstrom": 11.878, "positions_angstrom": {"B": [[2.13, 1.58, 7.53], [7.65, 5.42, 1.03], [8.67, 0.22, 6.81], [9.19, 6.26, 1.15], [8.38, 9.81, 3.97], [6.23, 8.43, 0.76], [4.35, 7.86, 6.23], [4.05, 9.42, 5.56], [9.09, 4.53, 1.6], [9.64, 3.21, 0.54], [6.72, 8.37, 8.01], [0.96, 2.87, 7.48], [2.6, 3.04, 6.86], [0.72, 4.89, 1.33], [9.69, 6.36, 4.46], [3.32, 10.55, 6.64], [7.64, 6.97, 7.75], [9.52, 9.45, 2.77], [7.13, 8.83, 4.42]], "H": [[0.91, 3.67, 8.39], [9.1, 3.16, 11.35], [3.87, 11.14, 9.44], [10.58, 8.43, 0.3], [8.56, 1.43, 6.73]], "Si": [[1.03, 5.47, 5.3], [7.06, 11.65, 0.96], [4.36, 7.65, 0.69], [10.98, 10.69, 3.41], [7.08, 9.74, 9.47], [5.95, 2.81, 8.17], [10.74, 5.03, 0.43], [3.77, 11.24, 0.13], [2.62, 1.79, 3.18], [6.12, 9.0, 6.11], [1.11, 9.78, 9.58], [6.11, 9.14, 2.72], [4.41, 6.06, 9.25], [7.9, 3.85, 5.39], [3.02, 11.39, 2.42], [6.32, 4.8, 9.41], [5.51, 0.05, 2.69], [4.37, 6.12, 2.69], [11.65, 1.59, 8.52], [6.76, 1.94, 11.51], [10.49, 11.68, 7.49], [0.76, 1.45, 10.65], [11.62, 7.08, 4.27], [3.14, 5.03, 4.3], [6.19, 0.45, 4.85], [3.08, 6.6, 10.98], [11.83, 11.11, 5.59], [9.59, 1.03, 3.36], [10.17, 5.01, 9.96], [2.86, 7.92, 2.43], [9.04, 9.34, 10.74], [1.64, 6.29, 7.43], [9.66, 4.12, 6.91], [9.39, 6.45, 6.58], [6.5, 3.35, 3.03], [8.39, 11.59, 4.91], [0.76, 3.07, 2.3], [5.27, 11.15, 6.64], [4.68, 8.13, 8.25], [5.93, 2.58, 5.7], [10.86, 8.02, 7.52], [11.35, 2.11, 0.6], [4.57, 2.27, 2.04], [3.38, 4.8, 7.62], [6.43, 4.33, 11.72], [4.42, 1.57, 11.69], [0.15, 8.35, 0.68], [11.73, 3.55, 5.99], [2.68, 2.78, 10.64], [7.83, 7.32, 11.74], [2.02, 0.05, 6.35], [6.87, 5.79, 6.19], [4.55, 5.94, 5.93], [0.35, 8.81, 5.73], [10.72, 0.06, 1.34], [8.23, 2.32, 1.75], [0.79, 10.46, 1.61], [8.15, 6.24, 9.59], [0.79, 6.73, 2.18], [2.52, 8.46, 6.64], [6.63, 5.7, 2.74], [1.11, 7.71, 10.54], [3.56, 2.89, 5.09], [2.28, 4.67, 0.09], [5.8, 10.08, 11.49], [1.51, 11.23, 11.33], [4.4, 4.47, 1.03], [3.94, 9.6, 3.58], [7.65, 1.69, 9.35], [7.7, 6.96, 4.33], [9.46, 4.49, 3.64], [11.8, 6.43, 8.98], [9.67, 7.49, 2.69], [9.7, 2.94, 8.92], [10.68, 9.84, 8.96], [7.22, 11.61, 8.13], [11.03, 2.79, 3.95], [9.06, 10.4, 1.0], [3.25, 10.05, 8.59], [3.66, 2.41, 8.57]]}}, "density": {"method": "It's an input.", "g_per_cm3": 2.43}, "pressure": {"method": "The static pressure at that density, in r²SCAN+rVV10 by our DFT code.", "known_error": "It was within 1.5 GPa of VASP's in 19 films. It depends on the quench, and isn't a prediction of a deposited film's stress.", "gpa": 1.5}, "thermal_conductivity": {"method": "Calculated by the harmonic theory of Allen and Feldman, in r²SCAN+rVV10 without spin, by our plane-wave PAW DFT code. That relaxed the cell's atoms again at its volume, to 0.003 eV/Å, and found its force constants by perturbation theory, at 500 eV and the k-point (¼, ¼, ¼). They were interpolated to 4×4×4 wavevectors. The long-ranged forces of the Born charges are left out in this cell, where the filled and empty levels at that k-point, which may be a defect's, lie within 0.5 eV, and the levels there are smeared by 0.05 eV. A mode's diffusivity sums its couplings to the others by the heat flux, and we gave that sum's delta function a Gaussian's standard deviation of 1.2 meV, which is four spacings of the lower half of the modes. The modes have Bose–Einstein statistics, and the structure is frozen at every temperature. Anharmonicity, the long free paths of sound waves, any electrons' heat and a film's interfaces are left out.", "known_error": "It failed its check, and can read far too low. For 17 films of silicon nitride, silicon and carbon at room temperature, it gave a median 0.7 of the measured value, and 0.4 to 1.0 for eight in ten. It told them apart no better than one constant does. Hydrogenated silicon came out at a third of the measured value, and a bulk diamond-like carbon at under a tenth. Three carbon films read 0.8 to 1.5 at room temperature, and 0.4 to 0.9 at 100 K.", "cautions": ["Some of these results are doubtful; see the notes after them."], "at_300_k_w_per_m_k": 0.719, "along_x_y_and_z_at_300_k_w_per_m_k": [0.762, 0.64, 0.755], "by_temperature_w_per_m_k": {"100 K": 0.423, "150 K": 0.562, "200 K": 0.642, "250 K": 0.689, "300 K": 0.719, "400 K": 0.752, "500 K": 0.769, "600 K": 0.779}, "notes_on_the_results": {"cautions": ["In this cell, halving or doubling the Gaussian changes the value at 100 K by 14%."]}}, "run_times": ["r²SCAN+rVV10 relaxation, perturbation theory and Allen–Feldman sums in our DFT code (104 atoms): 619 s on 16 vCPUs (AMD EPYC)."]}